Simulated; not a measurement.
{"formula": "LaIrGa", "space_group": "Pnma", "property": "plasma frequency and Fermi velocity", "method": {"name": "r²SCAN", "program": "The DFT code and BoltzTraP2 26.3.1", "known_error": "In our tests on 28 metals, its plasma frequencies missed the measured ones by 13% in the median and were mostly too high, most of all in the magnets Fe and FeSn, at 1.7 and 2.6 times the measured."}, "notes": ["BoltzTraP2 interpolated the bands from 2430 irreducible k-points. The sums over the Fermi surface are at 300 K, without spin–orbit coupling. The plasma frequency is Drude's, unscreened. All electrons are taken to have one mean free path λ, which isn't calculated. Correlations that make electrons heavier are left out."], "structure": {"cell": {"a": 7.157, "b": 4.375, "c": 7.988}, "sites": [["La", "4c", 0.0311, 0.25, 0.188], ["Ir", "4c", 0.2786, 0.25, 0.8895], ["Ga", "4c", 0.1487, 0.25, 0.5687]], "relaxed_in": "r²SCAN", "starting_structure": "a calculated one from the Alexandria database"}, "values": {"plasma_frequency_eV": 3.51, "rms_fermi_velocity_1e5_m_per_s": 3.92, "resistivity_times_mean_free_path_1e-16_ohm_m2": 16.8, "lowest_plasma_frequency_eV": 2.31, "highest_plasma_frequency_eV": 4.3, "resistivity_times_mean_free_path_along_best_axis_1e-16_ohm_m2": 11.4, "resistivity_times_mean_free_path_along_worst_axis_1e-16_ohm_m2": 34.3}, "ground_state": {"method": "r²SCAN", "program": "dft", "energy_above_hull_meV_per_atom": 0, "magnetic_order": "none"}, "notes_on_the_results": {"notes": ["The plasma frequency is 4.30 eV along b, 3.62 along a and 2.31 along c, with a root mean square of 3.51. On their own k-mesh, these sums have 0.64 states per eV and atom at the Fermi level.", "The resistivity times λ is 11.4 × 10⁻¹⁶ Ω m² along b, 16.4 along a and 34.3 along c, with a harmonic mean of 16.8."]}, "run_times": {"this_property": ["r²SCAN single point with band energies, 10 runs (12 atoms, 200 k-points): from 12 s (bands at 69 k-points) to 59 s (bands at 1,215 k-points) on 16 vCPUs (AMD EPYC), summing to 5.3 min.", "BoltzTraP2, band interpolation and Boltzmann transport, 5 runs (12 atoms, 8 bands): from 3 s (69 irreducible k-points) to 37 s (2,430 irreducible k-points) on 4 vCPUs (AMD EPYC), summing to 57 s.", "Together these used 88 vCPU-minutes."]}}